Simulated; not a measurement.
{"formula": "Ag2ZrSe2S", "space_group": "C2/m", "property": "band gap", "method": {"name": "HSE06, without phonons or spin–orbit coupling, but for the values that name the coupling", "program": "dft", "known_error": "In our tests on nine compounds of Cu with an early transition metal, HSE06 was usually too wide, by 0.3 eV on average, and in two such oxides of Ag it was within 0.25."}, "notes": ["Coordinates of k are in the reciprocal axes of the conventional cell."], "structure": {"cell": {"a": 19.785, "b": 3.919, "c": 7.277, "beta": 89.63}, "sites": [["Ag", "4i", 0.0234, 0, 0.1815], ["Ag", "4i", 0.3015, 0, 0.5088], ["Zr", "4i", 0.3517, 0, 0.9334], ["Se", "4i", 0.2394, 0, 0.1969], ["Se", "4i", 0.4224, 0, 0.6347], ["S", "4i", 0.1034, 0, 0.879]], "relaxed_in": "r²SCAN", "starting_structure": "a calculated one from the Open Quantum Materials Database"}, "values": {"band_gap_eV": 1.5, "gap_type": "direct", "valence_top_at": "zone-boundary point k = (1, 0, 0)", "conduction_bottom_at": "zone-boundary point k = (1, 0, 0)", "least_direct_gap_eV": 1.5, "band_gap_with_spin_orbit_eV": 1.5}, "ground_state": {"method": "r²SCAN", "program": "dft", "energy_above_hull_meV_per_atom": 61, "band_gap_eV": 0.97, "magnetic_order": "none"}, "notes_on_the_results": {"notes": ["The conduction bands are as low at the zone-boundary point k = (0, 0, 0.5), to within 0.01 eV.", "Spin–orbit coupling doesn't change the gap in r²SCAN on this structure, and so is taken not to change HSE06's."]}, "run_times": {"this_property": ["HSE06 single point with band energies (12 atoms, 64 k-points, bands at 7 k-points): 42 s on 16 vCPUs (AMD EPYC).", "r²SCAN+SOC single point with band energies (12 atoms, 60 k-points, with a search for the band edges over many further k-points): 18 s on 16 vCPUs (AMD EPYC).", "Together these used 16 vCPU-minutes.", "Of these, the runs added for a study of the band edges with spin–orbit coupling (methods run: r²SCAN+SOC) used 4.8 vCPU-minutes.", "A calculation may also rest on runs that weren't added for it."]}}